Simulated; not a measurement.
{"step": "SiClCH2CHCH2* → CH2CHCH2* + SiCl*", "face": "IrSi(011)", "about": "Part of a network of reactions for the thermal atomic layer deposition of IrSi on itself. The slab was cut from the crystal at rev-vdW-DF2's lattice (a = 5.556, b = 3.295, c = 6.265 Å), and is 7.4 Å thick, with its lowest 50% of atoms held and Si outermost. In rev-vdW-DF2 it had the lowest surface energy, by only 1 to 3%, of 38 endings of 9 low-index faces that aren't polar, each in its smallest cell, at chemical potentials midway between those of the film's equilibria with its two neighbouring solids. In rev-vdW-DF2's tests of this slab with Cl, CO and an adatom, a finer k-mesh than the energies' moved an energy of adsorption by up to 0.03 eV (1.6%), and more held layers by 0.07 eV (4.1%), where the percentages are of those energies' mean size.", "method": "Plane-wave PAW DFT in our DFT code. rev-vdW-DF2 made the structures and vibrations, from starts that learned potentials proposed, and r²SCAN+rVV10, optB88-vdW and RPBE are single points on those structures. optB88-vdW is close kin to rev-vdW-DF2, so their agreement shows little, and RPBE has no dispersion, so it binds large fragments too weakly. A star marks what is adsorbed. Each fragment is alone in its cell on a clean face, where a film that grows is crowded and rough. Energies are electronic, with no zero-point energy unless they say so. The slab is Ir48Si48, with its lowest 48 atoms held, in a cell of 1.57 nm² by 25 Å, with a dipole correction. Its k-mesh is 2×2 shifted for structures and 2×2 shifted for energies, which are extrapolated from a Gaussian smearing of 0.2 eV. Each energy had a search for lower electronic states. rev-vdW-DF2's also tested for a magnet, and the other methods have spin only where it found one. Wavenumbers are with the slab held still, so by the reduced mass the stretch of a bond to one of its atoms is too low, by up to about half where that atom is much the lighter. Reactants and products are each at their lowest found, and apart, from runs that aren't among those timed here. Atoms count as bonded within 1.22 times the sum of their covalent radii plus 0.1 Å, and hollows of different stacking aren't told apart.", "search": "The learned potential PET-MAD began 18 scans and 40 guesses with the bonds half made, and refined the lowest, which it also tried at 24 other places. Another learned potential climbed from 32 copies of the lowest tops. DFT tried 3 of the lowest paths, and a lower one may exist. Moves between sites and conformers are taken to be faster than the step. One calculator jumped between all these structures, which is the likely cause of any warning on its trajectory's energy.", "known_errors": ["Against 15 barriers of small molecules on Ru, Rh, Ir and NiAl, derived from measurements (three are those of functionals that match molecular beams, one of them RPBE), the mean absolute error was 0.41 eV (46% of the mean size) in rev-vdW-DF2, 0.50 (55%) in r²SCAN+rVV10, 0.35 (39%) in optB88-vdW and 0.16 (18%) in RPBE. On average rev-vdW-DF2 put the 7 from the gas 0.56 eV (77%) too low, the 5 splittings on the surface 0.29 eV (31%) too low and the 3 recombinations 0.28 eV (22%) too high. In rev-vdW-DF2, 29 differences between them of over 0.2 eV (0.87 on average) were 58% off, and 86% had the right sign. So rev-vdW-DF2 missed our pass mark (0.2 eV and 25%, with differences under 50% off and 85% right in sign). RPBE met it. Trends between faces are barely tested. No measured case had a halogen, a precursor or a large ligand, or was on Mo or a silicide.", "A random 162 steps were searched again on PET-MAD alone, about three times as hard and from another seed. In rev-vdW-DF2 its top was over 0.1 eV lower (about 14% of a typical barrier) in 24, and that much higher in 11. Only 10 of the lower ones were converged saddles that lead to the products, and those were at most 0.5 eV lower.", "As a test of the program alone, VASP made r²SCAN+rVV10 single points on the same structures for 1099 steps of smaller fragments without spin. Its barriers differed from our DFT code's by a mean 0.004 eV (0.6% of their mean size), and by at most 0.03."], "outcome": "In DFT a rough band between a minimum of the reactants and one of the products showed no saddle above both, so the top is the highest minimum on it.", "top_above_the_reactants_eV": {"rev-vdW-DF2": 0.94, "r²SCAN+rVV10": 1.21, "optB88-vdW": 0.75, "RPBE": 0.48, "range": "0.73 eV, 86% of their mean size (0.46 eV without RPBE)"}, "reaction_energy_eV": {"rev-vdW-DF2": 0.22, "r²SCAN+rVV10": 0.3, "optB88-vdW": 0.19, "RPBE": -0.11, "range": "0.41 eV, 200% of their mean size (0.11 eV without RPBE)", "signs": "differ, but only by RPBE's"}, "rates": {"about": "By transition-state theory, at kT/h over the highest in free energy of the top and the two sides, with no tunnelling, diffusion or count of equivalent paths. Where two fragments meet, a constant is per site, and is to be multiplied by both coverages. The adsorbate's atoms vibrate harmonically on a rigid slab, with imaginary modes and those under 50 cm⁻¹ raised to that, which understates the entropy of what is loosely bound.", "°C": [200, 300, 400], "forward": {"rev-vdW-DF2_zero_point_change_to_the_top_eV": -0.03, "rev-vdW-DF2_prefactor_over_the_top_at_300_°C_per_s": "9.4e+14", "log10_rate_constant_per_s": {"rev-vdW-DF2": [5.0, 6.9, 8.3], "r²SCAN+rVV10": [2.2, 4.6, 6.3], "optB88-vdW": [7.1, 8.7, 9.7], "RPBE": [10.0, 11.0, 11.7], "range": [7.8, 6.4, 5.4], "range_without_RPBE": [4.9, 4.1, 3.4]}}, "backward": {"rev-vdW-DF2_zero_point_change_to_the_top_eV": 0.0, "rev-vdW-DF2_prefactor_over_the_top_at_300_°C_per_s": "2.8e+14", "log10_rate_constant_per_s": {"rev-vdW-DF2": [6.6, 8.1, 9.1], "r²SCAN+rVV10": [4.6, 6.5, 7.8], "optB88-vdW": [8.3, 9.5, 10.3], "RPBE": [7.9, 9.2, 10.1], "range": [3.7, 3.0, 2.5], "range_without_RPBE": [3.7, 3.0, 2.5]}}}, "in_rev-vdW-DF2": {"apart": {"SiClCH2CHCH2*": "C to 1 Ir; C to 1 Si; Si to 2 Ir", "CH2CHCH2*": "C to 1 Si (×2); C to 1 Ir", "SiCl*": "Si to 3 Ir and 2 Si"}, "along_the_path": {"before": {"eV_against_the_top_on_the_structures_mesh": -0.53, "parting_C6–Si9_Å": 1.99, "bonded": "C to 1 Si; Si to 2 Ir; Cl to 1 Si"}, "top": {"eV_against_the_top_on_the_structures_mesh": 0.0, "parting_C6–Si9_Å": 3.31, "bonded": "C to 1 Si; Si to 2 Ir and 2 Si"}, "after": {"eV_against_the_top_on_the_structures_mesh": 0.0, "parting_C6–Si9_Å": 3.31, "bonded": "C to 1 Si; Si to 2 Ir and 2 Si"}}, "at_the_top": {"bonds_to_the_slab_Å": {"C1–Si(s)": [1.94], "Si9–Ir(s)": [2.4, 2.46], "Si9–Si(s)": [2.45, 2.91]}, "own_bonds_Å": {"C1–C4": 1.48, "C4–C6": 1.34, "Si9–Cl10": 2.11}, "bader_charge_e": -0.15, "bader_charges_e": {"C1": -0.6, "C4": -0.03, "C6": -0.07, "Si9": 1.13, "Cl10": -0.73}, "work_function_eV": {"clean": 4.95, "with_it": 4.99}, "d_band_centre_of_the_bonded_atoms_when_clean_eV": -2.11, "largest_move_of_a_slab_atom_Å": 0.35, "wavenumbers_cm-1": "36 49 73 102 127 131 138 215 242 284 400 461 482 683 740 888 926 986 1003 1081 1173 1288 1384 1412 1603 2950 3004 3038 3041 3135", "structure_Å": "C1 0.00 0.00 2.16; H2 0.38 -1.01 2.38; H3 0.82 0.72 2.27; C4 -1.18 0.36 2.98; H5 -1.87 -0.46 3.22; C6 -1.50 1.60 3.36; H7 -2.40 1.81 3.95; H8 -0.86 2.46 3.12; Si9 -3.93 1.07 1.17; Cl10 -4.75 0.14 2.88; Si(s) -0.45 0.02 0.28; Si(s) -3.49 1.85 -1.60; Ir(s) -2.81 -0.28 -0.48; Ir(s) -5.45 0.58 -0.70; Si(s) -5.13 2.95 0.17"}}, "run_times": ["a search for a fragment's poses with the learned potential PET-MAD (106 atoms): 537 s on 16 vCPUs (AMD EPYC).", "a search for a step's saddles with the learned potential PET-MAD (106 atoms): 1,479 s on 16 vCPUs (AMD EPYC).", "rev-vdW-DF2 search for a saddle and its ends in our DFT code, with the learned potential PET-MAD choosing the steps, 2 runs (106 atoms): 807 to 2,418 s each on 16 vCPUs (AMD EPYC).", "rev-vdW-DF2 relaxation of a slab in our DFT code (96 atoms): 55 s on 16 vCPUs (AMD EPYC).", "rev-vdW-DF2 single point on a slab in our DFT code, with a search for lower electronic states, 3 runs (96 to 106 atoms): 29 to 266 s each on 16 vCPUs (AMD EPYC).", "r²SCAN+rVV10 single point on a slab in our DFT code, with a search for lower electronic states, 2 runs (96 to 106 atoms): 116 to 232 s each on 16 vCPUs (AMD EPYC, Intel Xeon).", "optB88-vdW single point on a slab in our DFT code, with a search for lower electronic states, 2 runs (96 to 106 atoms): 31 to 145 s each on 16 vCPUs (AMD EPYC, Intel Xeon).", "RPBE single point on a slab in our DFT code, with a search for lower electronic states, 2 runs (96 to 106 atoms): 21 to 27 s each on 16 vCPUs (AMD EPYC).", "searches for saddles and their ends with a learned potential, and not DFT (106 atoms): 35 s on one shared H100.", "rev-vdW-DF2 force constants of an adsorbate by finite differences in our DFT code, 2 runs (106 atoms): 902 to 2,167 s each on 16 vCPUs (Intel Xeon)."]}